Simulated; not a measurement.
{"material": "amorphous Ni₅₅N₂₀Al₁₄B₁₁", "nominal_atomic_percent": {"Al": 14.0, "B": 11.0, "N": 20.0, "Ni": 55.0}, "how_its_cells_were_made": "The learned potential PET-MAD-S 1.6 cooled 6 melts of about 100 atoms (starting temperature 2500 to 2800 K) at 69 to 77 K/ps, with its pressure corrected to DFT's, to 45% of their starting temperature, and then to 300 K in a few ps. VASP, in r²SCAN at one k-point, without spin, then relaxed each glass's atoms and volume at 0 K. Springs keep nitrogen atoms from pairing while a cell is hot, so a real melt might lose that nitrogen as gas. So fast a quench leaves more disorder than a real glass has, and the composition may really crystallise or unmix.", "cell": "Number 6 of 6. One cell's values scatter about the glass's.", "atoms_in_the_cell": {"Al": 14, "B": 11, "N": 21, "Ni": 56}, "structure": {"method": "A learned potential's quench, relaxed in r²SCAN by VASP.", "cubic_cell_side_angstrom": 10.169, "positions_angstrom": {"Al": [[2.85, 3.68, 8.54], [8.93, 8.17, 7.87], [0.89, 6.01, 2.66], [8.56, 2.44, 3.45], [6.24, 4.42, 9.55], [8.04, 6.14, 1.36], [3.51, 8.79, 7.11], [1.54, 1.7, 0.46], [0.6, 5.81, 8.78], [8.66, 0.69, 7.18], [3.68, 5.18, 6.52], [4.64, 1.72, 9.9], [4.8, 0.0, 3.53], [3.48, 1.72, 6.33]], "B": [[5.61, 4.87, 2.84], [5.46, 2.05, 4.8], [0.24, 9.78, 9.53], [7.26, 6.24, 8.08], [8.13, 5.67, 4.99], [10.08, 3.52, 8.91], [8.38, 8.36, 1.06], [2.46, 0.76, 8.66], [1.25, 7.05, 6.43], [3.08, 6.75, 9.14], [5.32, 7.69, 5.03]], "N": [[5.11, 8.44, 6.21], [2.94, 0.32, 7.4], [1.98, 1.91, 2.24], [4.73, 0.88, 5.21], [0.57, 8.03, 2.67], [7.38, 1.81, 8.07], [1.7, 2.11, 5.83], [4.07, 3.29, 7.13], [0.28, 0.09, 4.66], [7.94, 9.18, 6.41], [0.14, 2.8, 10.12], [7.43, 1.67, 1.66], [2.05, 8.22, 6.03], [1.85, 5.72, 5.94], [1.05, 4.08, 8.14], [2.89, 2.0, 9.32], [1.57, 0.09, 9.61], [0.18, 7.02, 7.42], [3.51, 8.1, 8.87], [3.46, 5.6, 8.34], [9.45, 9.84, 8.52]], "Ni": [[3.61, 5.69, 2.44], [3.98, 9.54, 1.43], [1.51, 0.07, 6.04], [9.12, 1.96, 1.07], [4.36, 3.51, 3.74], [8.64, 10.05, 4.73], [1.11, 3.88, 6.2], [4.66, 7.78, 3.12], [4.96, 3.59, 1.4], [7.38, 3.9, 1.6], [5.76, 2.64, 7.87], [7.14, 2.25, 9.9], [8.9, 7.81, 2.95], [10.04, 4.44, 1.02], [0.35, 0.95, 3.02], [10.15, 9.24, 1.36], [8.3, 3.39, 7.76], [8.84, 5.11, 3.22], [0.13, 5.94, 4.94], [1.9, 8.39, 10.01], [8.81, 5.81, 6.95], [8.22, 7.65, 5.3], [3.8, 1.65, 2.11], [7.36, 7.48, 9.65], [10.05, 1.76, 5.47], [8.96, 3.92, 5.43], [4.0, 7.34, 0.77], [5.33, 6.38, 8.59], [0.81, 8.48, 4.43], [6.85, 4.17, 4.19], [9.89, 7.07, 0.44], [6.34, 0.33, 8.58], [2.16, 2.21, 4.04], [6.18, 2.15, 2.95], [2.33, 8.04, 2.31], [5.18, 8.82, 9.61], [7.36, 2.09, 5.51], [1.92, 6.04, 0.57], [3.94, 5.03, 10.16], [2.36, 4.78, 4.3], [6.73, 8.86, 3.85], [2.81, 7.13, 4.57], [6.47, 8.33, 1.58], [8.11, 0.01, 2.33], [6.52, 8.1, 7.46], [4.77, 5.77, 4.53], [5.77, 5.97, 1.27], [6.52, 5.94, 6.19], [0.41, 3.65, 3.52], [5.44, 3.74, 5.88], [8.19, 9.88, 10.05], [6.26, 10.05, 5.93], [6.82, 6.51, 3.54], [8.48, 5.18, 9.35], [2.35, 3.79, 1.99], [6.02, 0.51, 1.12]]}}, "density": {"method": "The volume that VASP's r²SCAN gave after the learned potential's quench.", "known_error": "Against 31 measured amorphous metals it was 3% high on average, and its root-mean-square error in a change was 9%.", "g_per_cm3": 6.44}, "resistivity": {"method": "Calculated by the Kubo–Greenwood formula, in r²SCAN without spin, by our plane-wave PAW DFT code, at 500 eV on a shifted 3×3×3 mesh. The formula's delta function is broadened to a half-width of 0.1 eV at 1/e of its height. The conductivity is averaged over the axes. The structure is VASP's relaxed one, with no thermal motion, so the temperature enters only by the Fermi function. Spin–orbit coupling, localisation beyond the cell, and a real sample's impurities, voids and surfaces are left out.", "known_error": "It narrowly missed our bar on 93 measured amorphous metals with under 40% of Mn, Fe and Co. It was about 10% low on average, and the root-mean-square error of the logarithm was 26% (32% among films), against 53% for one constant. By a split made afterwards, the 71 that are based on transition metals give 21% against 28%, with 83% of clearly different pairs in the right order, where our bar is 85%. All ten that measure over 300 µΩ cm came out at 0.4 to 0.7 of that. Only one of the 93 held nitrogen, and none was a boride or phosphide of an early transition metal.", "cautions": ["Some of these results are doubtful; see the notes after them."], "at_300_k_microohm_cm": 234.0, "at_other_broadenings_microohm_cm": {"0.05 eV": 266.0, "0.2 eV": 218.0, "0.4 eV": 200.0}, "notes_on_the_results": {"cautions": ["In this cell, the program found no broadening at which the conductivity is level at 300 K.", "The ten checked alloys that were calculated at over 200 µΩ cm came out at 0.5 to 1.4 of their measured values, and mostly too low."]}}, "density_of_states": {"method": "Our sums over the same levels, in r²SCAN without spin, by our plane-wave PAW DFT code, each broadened by exp(−x²/s²) with s = 0.15 eV, and counting both spins.", "known_error": "It wasn't checked against measurements. A measured Sommerfeld coefficient is larger than the bare one, by the electrons' coupling to vibrations and spins.", "at_the_fermi_level_per_ev_and_atom": 0.58}, "run_times": ["r²SCAN ground state and Kubo–Greenwood sums in our DFT code (102 atoms): 164 s on 16 vCPUs (AMD EPYC)."]}